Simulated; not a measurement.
{"formula": "CaYCo4", "space_group": "F-43m", "property": "optical response and colour of a metal", "method": {"name": "r²SCAN", "program": "dft", "known_error": "In our tests on 21 metals, its reflectance near 633 nm missed the measured one by 4 percentage points in the median, but by 19 to 28 in copper, TiN and AuAl₂, and in an earlier test by 38 in VN."}, "notes": ["The spectrum is that of independent particles, without local fields or spin–orbit coupling. The free electrons' damping isn't calculated, but taken as 0.1 eV. The transitions between bands are smeared by 0.1 eV, and their lifetimes, which would smooth peaks and dips, are left out.", "A reflectance is a flat surface's at normal incidence, and the colour is that of its mirror reflection in daylight. They and ε are means over polarisations. The film is free-standing and has that mean ε, and the sunlight is AM1.5G. The sphere is far smaller than the wavelength, and a value for a range is a mean over photon energy. The dip is the lowest clear local minimum from 390 to 750 nm, and its place is only rough.", "These are the figures of the magnetic order that is given, and can change much with that order. The plasma energy and colour can be far off if the moments are false.", "The lowest plasmon is taken as the first energy at which ε₁ rises through zero with an ε₂ under 2, or under 5 if that zero is sharp. The strongest peak of energy loss can lie far higher. Over 8 eV ε₁ often grazes zero, so the plasmon can be many eV wide, and another zero could have counted. Its energy hasn't been tested against measurement.", "The remaining notes are on the crystal's structure and ground state.", "r²SCAN puts the magnetic metals Cr, Fe and Co too low in energy beside many of their compounds, so one that has been made can seem unstable, most of all where that element is among its competing phases.", "r²SCAN can give a metal moments that are too large, or that the real one lacks, and can choose the wrong order."], "structure": {"cell": {"a": 7.189}, "sites": [["Ca", "4a", 0, 0, 0], ["Y", "4c", 0.25, 0.25, 0.25], ["Co", "16e", 0.6243, 0.6243, 0.6243]], "relaxed_in": "r²SCAN", "starting_structure": "a calculated one from the Alexandria database"}, "values": {"unscreened_plasma_energy_of_free_electrons_eV": 3.48, "lowest_plasmon_eV": 8.53, "interband_onset_eV": null, "reflectance_percent": {"450 nm": 55, "550 nm": 59, "633 nm": 65, "650 nm": 65}, "permittivity_at_633_nm": {"ε1": -9.8, "ε2": 22}, "dip_in_reflectance": {"wavelength_nm": 390, "reflectance_percent": 45}, "interband_ε2": {"0.5 eV": 30, "0.75 eV": 45, "1 eV": 56, "1.25 eV": 47, "1.5 eV": 31, "2 eV": 20, "3 eV": 9.9, "5 eV": 6.3}, "plasmonic_quality_−ε1/ε2_at_633_nm": 0.44, "colour_CIELAB": {"L*": 82, "a*": 1, "b*": 6, "C*": 6}, "sunlight_absorbed_by_an_opaque_piece_percent": 38, "daylight_through_a_10_nm_film_percent": 24, "absorption_of_a_small_sphere_in_water_um2_per_um3": {"400 to 700 nm": 19, "700 to 1350 nm": 3.9}, "mean_interband_ε2_from_800_to_2500_nm": 44}, "ground_state": {"method": "r²SCAN", "program": "dft", "energy_above_hull_meV_per_atom": 141, "magnetic_order": "ferromagnetic"}, "notes_on_the_results": {"notes": ["The mean ε₁ first rises through zero at 0.52 eV, but with an ε₂ of 39 that is too damped to count as a plasmon. The lowest zero that is sharp, or has little loss, is the plasmon at 8.53 eV.", "Up to 8 eV, the mean ε₂ of the transitions between bands has a local peak of 58 at 1.1 eV. It is already over 1 at 0.3 eV, the lowest energy that is looked at, so no onset is given. A clear window, in which it stays under 1 just above the plasmon, is looked for only where the plasmon lies under 5 eV.", "The absorption of a small sphere of it in water has no strong, clear peak between 0.5 and 5 eV, but rises to 84 μm² per μm³ by 5 eV. The sphere's plasmon needs ε₁ near −3.5 and a small ε₂.", "The remaining notes are on the crystal's structure and ground state.", "The search of magnetic orders also led to another form, with space group R3m and 15.53 Å³ per atom, which is 4 meV per atom lower."]}, "run_times": {"this_property": ["r²SCAN single point with independent-particle optics (6 atoms, 1,024 k-points, 107 bands, k·p interpolation between the k-points, spin-polarised): 1.8 min on 4 vCPUs (Intel Xeon)."]}}